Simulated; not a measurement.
{"film": "Mo", "face": "Mo(111)", "precursor": "Mo(N(CH3)2)4", "co_reactants": ["HCOOH"], "about": "A calculated cycle of thermal atomic layer deposition (ALD), in growth on one face of the film itself, so it says nothing of nucleation on another material. Its values are calculated, and use a measurement only where they say so. The precursor and the process may never have been tried, and volatility wasn't calculated. * marks an adsorbed species, (g) a gas and (s) a solid. Formulas show which atoms are joined, and no multiple bonds.", "caveat": "In rev-vdW-DF2's tests of this slab with Cl, CO and an adatom, a finer k-mesh than the energies' moved an energy of adsorption by up to 0.03 eV (1.5%), a wider cell (where the site was the same) by 0.010 eV (0.6%), and more held layers by 0.06 eV (3.7%), where the percentages are of those energies' mean size.", "series": ["Thermal ALD on Mo(111) with HCOOH, in which the metal's precursor changes", "Thermal ALD on Mo(111) from Mo(N(CH3)2)4, in which the co-reactant changes", "Thermal ALD from Mo(N(CH3)2)4 and HCOOH, in which the film or its face changes"], "conditions": "Mo(N(CH3)2)4 at 10 Pa for 2 s, then HCOOH at 100 Pa for 10 s, each followed by 5 s in vacuum.", "method": {"slab": "The slab was cut from the crystal at rev-vdW-DF2's lattice (a = 3.149 Å), and is 9.7 Å thick, with its lowest 50% of atoms held. In rev-vdW-DF2 its surface energy is 8% above that of the lowest face that was tried, (110).", "dft": "Plane-wave PAW DFT in our DFT code. Each adsorbed fragment and each step was calculated alone on a slab about 11 to 14 Å wide. Learned potentials proposed poses and paths, and rev-vdW-DF2 gave the structures and the adsorbates' harmonic vibrations. r²SCAN+rVV10, optB88-vdW and RPBE are single points on those. optB88-vdW is close kin to rev-vdW-DF2, so their agreement shows little. RPBE has no dispersion, and can leave a molecule unbound on those structures, which acts as a false barrier to its landing, so its kinetics means little for bulky precursors.", "network": "The steps were listed by rule: the loss of each ligand, the scissions of small fragments, chosen transfers of H and of ligands, and the ways to volatile products. A step outside that list may be faster. A metal complex or silane that any of our cycles doses is taken only in the pose in which it lands, even where a step makes it on the face. Some have a form that is lower by 0.2 to about 2 eV, so such a step can be far too slow. A larger ligand breaks down only by the one or two routes that a rough search with the learned potential PET-MAD found easiest, and takes H in one order. That choice matters: for one Ru precursor, adding other cycles' carbon fragments cut the growth 7 to 600 times, and the precursor's own deposition thousands of times.", "rates": "Harmonic transition-state theory, on the adsorbates' own modes less a saddle's lowest, with those under 50 cm⁻¹ raised to that, and ideal gases with their full entropy. There's no tunnelling, and equivalent paths count once. Diffusion and a molecule's landing in its adsorbed state are assumed to have no barrier. An atom joins or leaves a solid, with no barrier, as a bare adatom. On a flat face a lone one usually lies well above the solid, so the last ligand may leave more easily at a real step or island. A metal atom can also do so with one of the face's O, as at a kink, and in a further run with one halogen. Either can give etching, which may or may not be real. Where DFT's layers of a compound film's own elements, or of Al or Zn, gather into islands, atoms also pass straight between those and the solids, which can speed etching as well as growth, though a step's values are a lone adatom's. Other atoms first have to leave theirs.", "simulation": "Our own mean-field rate equations, with 15 sites a nm² and nothing fitted to measurements, ran from the clean face for up to 100 cycles. Residues can go on building up for thousands, so even a growth that isn't marked as still changing may later fall, or stop. By-products never return, one with a metal, Si or B but no C or H leaves no faster than its vapour pressure in that functional allows (where it isn't also a reactant, and the calculated solids and 100 Pa of O2 can make it up; RPBE's is often many powers of ten above the others', and can give false etching), and the face keeps its structure. In a cycle, residues stay on top and block the face, and a solid that their chemical potentials favour is only noted. The precursor was also run by itself, on the steps that all its cycles on this face share, and once more with its metal's carbides, nitrides, oxides and phosphides free to grow and one atomic layer of the film within reach. Any carbon of its own can also become graphite, with no barrier, in a third such run, and in no other. In those three its own O, and its N except on a nitride, are crowded as its other fragments are. No other solid has a surface of its own, so the model can miss the growth of an oxide that ends a real window. The cycles ended sooner only where they repeated exactly, or were very slow to integrate. Any others are marked as still changing if their deposit varied by over 5% plus 0.005 atoms a nm² in the last 30, unless they swing. A swing's mean can depend on the time steps. Bare foreign adatoms that are under 1e-20 a site name no solid, unless the face also holds islands of them, or bare carbon chains.", "crowding": "A fragment's binding weakens as in DFT's layers of it, or of one with the same two or more atoms other than H, and steeply beyond the densest, which a small cell can make too sharp for a large ligand. Any other, and NH3, is raised by the layer's spreading pressure times its van der Waals footprint, and if it's volatile by at most its binding. Any attraction in DFT's layers is left out, unless single atoms gather into islands. A gas with a calculated vapour pressure counts as volatile above 1e-4 Pa, a sharp switch that can itself start or stop the growth. Only this cycle's own layers lend their curves, so another cycle on this face may crowd the same fragment differently. A molecule that may lie on top of the layer takes almost no room, so one that evaporates slowly can pile up past a layer. A metal complex's saddle is raised as its reactants are, and any other by the mean of its two sides. There are no hydrogen bonds between unlike species, so NH3 and H2O are hindered too much. In 5678 of our rev-vdW-DF2 calculations of a fragment or a saddle in a layer of another, made after this rule was chosen, the mean rise was 0.52 eV, and 0.80 eV by this rule, whose mean error was 0.50 eV (77% of the rises' mean size). 40% of those layers were of O, CO, Cl or F, and 75% on pure metals. A full layer can jam, since a step's products need their whole size in it, which can give a false lack of growth. Growth can be very sensitive to those sizes: making one residue 7% smaller cut one cycle's a hundredfold, and giving fragments that differ only in H their own sizes, in place of one, moved some onsets by over 200 K, in several functionals alike. The model also assumes that H crowds only H, that bare metal atoms crowd only each other, that a co-reactant's own O, N, halogen, Si, B, Al or Zn species crowd only each other (but for O beside a halide or oxide precursor), and that all the rest crowd each other. In DFT's layers those groups do crowd each other. The assumption stands in for a real layer's defects and for reactions on top of it, so the groups' amounts can add up to more than a real face holds. One further run has a single group. Where a layer was calculated in two cells, and its lone fragment binds more strongly in the wider one than in the narrower, that gain is left out, as is any smaller repulsion."}, "checks_against_measurements": ["This model missed our pass mark against published processes (70% of each outcome right, and temperatures within 50 K, better than guessing their median and 75% in order). So did an earlier version, whose cases guided its changes. It ran at its own doses, on flat faces, and is fitted to no case, but wasn't built blind to any. Growth counted, self-limited or not, at any temperature that the paper tried, unless one foreign solid stayed favoured. The figures are rev-vdW-DF2's. Its new cases are too few for a pass. Of 6 processes that grew the metal, it grew it in 3, but all of those are just old cases with one more dose. In 6 that grew an oxide or a nitride, it grew no metal, but nothing else either. For 7 precursors, its temperatures of decomposition were a mean 219 K from the published ones (42% of the absolute temperature; +162 K with its sign), or 120 K (23%; +40 K) if their carbon can become graphite, against 85 K for guessing their median. Many of the published ones are only upper bounds, and one is disputed. On the old cases, which are no test of the changes, it grew the metal in 19 of the 24 that did (RPBE in 4, and rev-vdW-DF2 in 2 if every adsorbate crowds every other), and wrongly in 3 of the 11 that didn't. It was off by 78 K (16%; +58 K) in 18 lowest reported temperatures of growth, against 47 K for guessing, and by 267 K (50%; +255 K) in 8 of decomposition, or 126 K (24%; +37 K) with graphite, against 86 K. Temperatures outside 50 to 650 °C count as those ends, and without graphite 9 of the 15 precursors didn't decompose below 650 °C. Most of the processes that grew the metal burn the ligands of Ru, Rh or Ir, and none confirms the model's growth from a chloride, or of a silicide or an aluminide.", "The model also missed our pass mark on published processes for Co, Cu, Ni, Pt, W and four nitrides, with no silicide or aluminide among them. They were listed beforehand, but the model was then changed after runs on closely related cycles, and a few weren't calculated. In rev-vdW-DF2 it grew the metal in 13 of 15 that did (7 if every adsorbate crowds every other, and 4 in RPBE), though two of those were only a Cu precursor's own decomposition. The count stayed at 13 until more of nitrogen's steps were added, which made it 14, but that came after these results had been seen, so the gain is no test. It grew the metal in just 2 of 12 more that had been set aside as poorer tests. It grew a conducting nitride in 2 of 10 that did, and only from 450 °C. Of 28 that gave an oxide, another nitride or nothing, it wrongly grew the conductor in 11 (4 with that crowding), and nothing in 14. With O₂ or O₃ as the only co-reactant, all 12 processes of Co, Cu, Ni and W really gave oxides, but it gave the metal in 7. It was off by a mean 122 K (23% of the absolute temperature; +89 K with its sign) in 11 lowest reported temperatures of growth, most of all on the nitrides, against 79 K for guessing their median. In 11 temperatures of decomposition, many only bounds and none on Cu or Ni, it was off by 264 K (51%; +264 K), or 135 K (26%; +84 K) with graphite, against 66 K. Those figures count as 650 °C the 2 that didn't grow below that, and the 7 that didn't decompose (1 with graphite).", "Against the tabulated enthalpies of 26 whole reactions of 12 precursors (halides, carbonyls and RuO₄), for each molecule of precursor, the mean absolute error was 1.57 eV (47% of the mean size) in rev-vdW-DF2, 1.59 (47%) in r²SCAN+rVV10, 1.94 (57%) in optB88-vdW and 1.76 (52%) in RPBE. Every one was too far uphill in every method, so the methods' spread doesn't show this error. VASP repeated three of them in all but RPBE, and was a further 0.05 to 0.36 eV uphill (2% to 13% of the error). In rev-vdW-DF2, 93 differences between them of over 0.3 eV (5.1 on average) were 15% off, and 95% had the right sign. So rev-vdW-DF2 missed our pass mark (0.5 eV and 15%). For 3 that burn two precursors' ligands, the mean absolute error was 5.53 eV (8.9% of the mean size) in rev-vdW-DF2, 4.46 (7.1%) in r²SCAN+rVV10, 5.67 (9.1%) in optB88-vdW and 4.88 (7.8%) in RPBE. So rev-vdW-DF2 missed our pass mark (the same).", "Against 15 barriers of small molecules on Ru, Rh, Ir and NiAl, derived from measurements (three are those of functionals that match molecular beams, one of them RPBE), the mean absolute error was 0.41 eV (46% of the mean size) in rev-vdW-DF2, 0.50 (55%) in r²SCAN+rVV10, 0.35 (39%) in optB88-vdW and 0.16 (18%) in RPBE. On average rev-vdW-DF2 put the 7 from the gas 0.56 eV (77%) too low, the 5 splittings on the surface 0.29 eV (31%) too low and the 3 recombinations 0.28 eV (22%) too high. In rev-vdW-DF2, 29 differences between them of over 0.2 eV (0.87 on average) were 58% off, and 86% had the right sign. So rev-vdW-DF2 missed our pass mark (0.2 eV and 25%, with differences under 50% off and 85% right in sign). RPBE met it. Trends between faces are barely tested. No measured case had a halogen, a precursor or a large ligand, or was on Mo or a silicide.", "Against 9 binding energies of H, O and small molecules on Ru, Rh and Ir, derived from measurements, the mean absolute error was 0.33 eV (29% of the mean size) in rev-vdW-DF2, 0.49 (43%) in r²SCAN+rVV10, 0.33 (29%) in optB88-vdW and 0.29 (25%) in RPBE. In rev-vdW-DF2, all of them were too strong. RPBE's error is mostly that of NH₃ and two alkanes, which it binds too weakly or not at all. In rev-vdW-DF2, 7 differences between them of over 0.2 eV (0.61 on average) were 25% off, and 100% had the right sign. So rev-vdW-DF2 missed our pass mark (0.2 eV and 25%, with differences under 50% off and 85% right in sign). Trends between faces are barely tested. No measured case had a halogen, a precursor or a large ligand, or was on Mo or a compound."], "this_network": {"fragments": 67, "steps": {"with a saddle": 117, "with an estimated top": 1, "dropped, since a fragment of theirs falls apart by itself": 1, "left out for want of a value": 1}, "layers": 18, "left_out": ["Mo(N(CH3)2)4* + H* → Mo(N(CH3)2)3* + HN(CH3)2*"]}, "how_steps_are_given": "Each functional's list is the reaction energy and the barrier (electronic, in eV), and log10 of the rate constant per second at 200, 300 and 400 °C. All are for the bare face, and count from reactants that lie apart, so crowding changes them. A rate is the constant times each reactant's coverage, and a landing's is for one site at its dose's pressure. The bonds and the prefactor are rev-vdW-DF2's, and the prefactor goes with the electronic barrier at 300 °C. The lists of fastest steps rank only scissions, chosen transfers and desorption, and not additions or most other reverse steps, which may be faster.", "cycle": {"simulation": "rev-vdW-DF2's at 300 °C", "outcome": "self-limited growth, with solid MoC favoured", "its last cycle's balance for each Mo atom, to two figures, without traces but with side reactions, which an endless supply of gas can make huge": "Mo(N(CH3)2)4(g) + 2.1e+07 HCOOH(g) → Mo(s) + 0.48 CH3NCH2(g) + 2.1e+07 CO2(g) + 36000 CO(g) + 2.1e+07 H2(g) + 1.3 N2(g) + 0.86 NH3(g) + 36000 H2O(g)", "route": "One closed route along that cycle's net flows, for one unit of Mo. Others run beside it, so its net reaction needn't be the balance. On balance this route takes up no HCOOH.", "net": {"reaction": "Mo(N(CH3)2)4(g) → Mo(s) + 4 CH3NCH2(g) + 2 H2(g)", "electronic energy, and free energy at 200, 300 and 400 °C with each gas at 1 bar, in eV": {"rev-vdW-DF2": [3.22, -0.96, -1.69, -2.42], "r²SCAN+rVV10": [3.72, -0.46, -1.19, -1.92], "optB88-vdW": [3.36, -0.82, -1.55, -2.29], "RPBE": [2.34, -1.84, -2.57, -3.31]}, "agreement": "The functionals agree on the sign at 300 °C, where they differ by up to 1.38 eV, or 79% of its mean size.", "by_other_methods": {"about": "Enthalpy at 298 K, partly from measurement. The gases and the solid's free atoms are in each method, in Gaussians, with rev-vdW-DF2's vibrations. The atoms condense by their elements' measured enthalpies of sublimation (CRC Handbook, 2000), and a compound forms from its elements in rev-vdW-DF2. It has no spin–orbit coupling, whose lowering of a heavy atom would put deposition further downhill. No rate or simulation uses it. Against the tabulated enthalpies of 12 reductions of gaseous halides and oxides by H₂, the mean absolute error was 0.46 eV (20% of the mean size) in ωB97M-V, 0.55 (23%) in ωB97M(2) and 0.35 (15%) in CCSD(T). So ωB97M-V missed our pass mark (0.5 eV and 15%). On the 26 reactions by which the slabs' methods were checked, the mean absolute error was 0.72 eV (21% of the mean size) in ωB97M-V, 0.85 (25%) in ωB97M(2) and 0.32 (9.4%) in CCSD(T). On the 3 that burn ligands, the mean absolute error was 1.68 eV (2.7% of the mean size) in ωB97M-V, 1.68 (2.7%) in ωB97M(2) and 0.32 (2.1%) in CCSD(T) (on the 1 that gave a value). No scored case had Rh or Ir.", "enthalpy_at_25_°C_eV": {"CCSD(T)": 1.97, "ωB97M-V": 1.88, "ωB97M(2)": 2.33}}}, "doses": [{"dose": "Mo(N(CH3)2)4", "sum": "Mo(N(CH3)2)4(g) → Mo(s) + 4 CH3NCH2(g) + 2 H2(g)", "steps": [{"step": "Mo(N(CH3)2)4(g) → Mo(N(CH3)2)4*", "rev-vdW-DF2": [-3.58, 0.0, 3.7, 3.6, 3.6], "r²SCAN+rVV10": [-4.0, 0.0, 3.7, 3.6, 3.6], "optB88-vdW": [-3.58, 0.0, 3.7, 3.6, 3.6], "RPBE": [-0.41, 0.0, -1.1, -1.6, -2.0]}, {"step": "Mo(N(CH3)2)4* → Mo(N(CH3)2)3* + N(CH3)2*", "rev-vdW-DF2": [-3.11, 0.01, 12.4, 12.4, 12.5], "r²SCAN+rVV10": [-3.28, 0.02, 12.3, 12.4, 12.4], "optB88-vdW": [-3.07, 0.0, 12.5, 12.6, 12.6], "RPBE": [-3.34, 0.0, 12.9, 12.9, 12.8], "bonds_at_the_saddle": "Mo–N 2.57 Å", "log10_prefactor": 12.6}, {"step": "Mo(N(CH3)2)3* → Mo(N(CH3)2)2* + N(CH3)2*", "rev-vdW-DF2": [-0.51, 0.08, 12.1, 12.3, 12.3], "r²SCAN+rVV10": [-0.63, 0.09, 12.0, 12.1, 12.3], "optB88-vdW": [-0.45, 0.07, 12.2, 12.4, 12.4], "RPBE": [-0.52, 0.0, 13.0, 13.0, 13.0], "bonds_at_the_saddle": "Mo–N 2.74 Å", "log10_prefactor": 13.0}, {"step": "Mo(N(CH3)2)2* → Mo(CH3NCH2)(N(CH3)2)* + H*", "rev-vdW-DF2": [-0.17, 0.47, 9.4, 10.0, 10.5], "r²SCAN+rVV10": [-0.28, 0.49, 9.1, 9.8, 10.3], "optB88-vdW": [-0.06, 0.55, 8.6, 9.3, 9.9], "RPBE": [0.01, 0.57, 8.3, 9.1, 9.7], "bonds_at_the_saddle": "C–H 1.57 Å", "log10_prefactor": 14.1}, {"step": "Mo(CH3NCH2)(N(CH3)2)* → Mo(N(CH3)2)* + CH3NCH2*", "rev-vdW-DF2": [-0.05, 0.63, 6.5, 7.7, 8.6], "r²SCAN+rVV10": [-0.04, 0.69, 5.9, 7.2, 8.2], "optB88-vdW": [-0.08, 0.55, 7.3, 8.4, 9.2], "RPBE": [-0.04, 0.48, 8.2, 9.1, 9.8], "bonds_at_the_saddle": "Mo–N 2.76 Å", "log10_prefactor": 13.3}, {"step": "Mo(N(CH3)2)* → Mo(CH3NCH2)* + H*", "rev-vdW-DF2": [-0.02, 0.55, 8.1, 8.9, 9.5], "r²SCAN+rVV10": [-0.1, 0.54, 8.2, 9.0, 9.6], "optB88-vdW": [0.04, 0.63, 7.2, 8.2, 8.9], "RPBE": [0.2, 0.62, 7.4, 8.3, 9.0], "bonds_at_the_saddle": "C–H 1.56 Å", "log10_prefactor": 13.8}, {"step": "Mo(CH3NCH2)* → Mo* + CH3NCH2*", "rev-vdW-DF2": [-0.06, 0.65, 6.1, 7.4, 8.3], "r²SCAN+rVV10": [-0.03, 0.71, 5.5, 6.8, 7.8], "optB88-vdW": [-0.06, 0.61, 6.5, 7.7, 8.5], "RPBE": [0.01, 0.52, 7.5, 8.5, 9.2], "bonds_at_the_saddle": "Mo–N 2.76 Å", "log10_prefactor": 13.1}, {"step": "N(CH3)2* → CH3NCH2* + H*", "times": "2", "rev-vdW-DF2": [-0.3, 0.61, 7.2, 8.2, 8.8], "r²SCAN+rVV10": [-0.33, 0.66, 6.7, 7.7, 8.5], "optB88-vdW": [-0.26, 0.68, 6.5, 7.6, 8.4], "RPBE": [-0.24, 0.64, 6.9, 7.9, 8.6], "bonds_at_the_saddle": "C–H 1.55 Å", "log10_prefactor": 13.6}, {"step": "CH3NCH2* → CH3NCH2(g)", "times": "4", "rev-vdW-DF2": [2.32, 2.32, -6.8, -2.6, 0.3], "r²SCAN+rVV10": [2.57, 2.57, -9.5, -4.8, -1.5], "optB88-vdW": [2.28, 2.28, -6.5, -2.3, 0.6], "RPBE": [1.31, 1.31, 4.0, 6.3, 7.9], "log10_prefactor": 17.8}, {"step": "2 H* → H2*", "times": "2", "rev-vdW-DF2": [0.9, 1.0, 2.9, 4.7, 6.0], "r²SCAN+rVV10": [1.05, 1.12, 1.6, 3.7, 5.1], "optB88-vdW": [0.91, 1.03, 2.6, 4.5, 5.8], "RPBE": [0.9, 1.0, 2.9, 4.7, 6.0], "bonds_at_the_saddle": "H–H 1.21 Å", "log10_prefactor": 13.5}, {"step": "H2* → H2(g)", "times": "2", "rev-vdW-DF2": [0.22, 0.22, 12.4, 12.7, 12.9], "r²SCAN+rVV10": [0.3, 0.3, 11.6, 12.0, 12.3], "optB88-vdW": [0.19, 0.19, 12.8, 13.0, 13.1], "RPBE": [0.03, 0.03, 13.0, 13.1, 13.1], "log10_prefactor": 14.7}, {"step": "Mo* → Mo(s)", "reaction_energy_eV": {"rev-vdW-DF2": -0.21, "r²SCAN+rVV10": -0.24, "optB88-vdW": -0.19, "RPBE": -0.17}}]}]}, "competing_reactions": {"fastest_steps_of_each_reactant_and_ligand": {"Mo(N(CH3)2)4*": [{"step": "Mo(N(CH3)2)4* → Mo(N(CH3)2)3* + N(CH3)2*", "values": "as above"}, {"step": "Mo(N(CH3)2)4* → Mo(CH3NCH2)(N(CH3)2)3* + H*", "rev-vdW-DF2": [-1.06, 0.31, 11.3, 11.5, 11.7], "r²SCAN+rVV10": [-1.22, 0.33, 11.1, 11.4, 11.5], "optB88-vdW": [-0.95, 0.33, 11.2, 11.4, 11.6], "RPBE": [-0.78, 0.28, 11.7, 11.8, 11.9], "bonds_at_the_saddle": "C–H 1.52 Å", "log10_prefactor": 14.3}, {"step": "Mo(N(CH3)2)4* → Mo(N(CH3)2)4(g)", "rev-vdW-DF2": [3.58, 3.58, -16.0, -9.5, -4.9], "r²SCAN+rVV10": [4.0, 4.0, -20.5, -13.2, -8.1], "optB88-vdW": [3.58, 3.58, -16.0, -9.5, -4.9], "RPBE": [0.41, 0.41, 13.0, 13.1, 13.1], "log10_prefactor": 22.0}], "HCOOH*": [{"step": "HCOOH* → HCO* + OH*", "rev-vdW-DF2": [-0.77, 0.11, 12.4, 12.5, 12.6], "r²SCAN+rVV10": [-0.86, 0.14, 12.1, 12.3, 12.4], "optB88-vdW": [-0.74, 0.08, 12.7, 12.8, 12.9], "RPBE": [-0.73, 0.08, 12.7, 12.8, 12.9], "bonds_at_the_saddle": "C–O 1.86 Å", "log10_prefactor": 13.5}, {"step": "HCOOH* → COOH* + H*", "rev-vdW-DF2": [-0.33, 0.38, 9.8, 10.3, 10.7], "r²SCAN+rVV10": [-0.42, 0.37, 9.9, 10.4, 10.7], "optB88-vdW": [-0.3, 0.45, 9.0, 9.7, 10.2], "RPBE": [-0.36, 0.4, 9.5, 10.1, 10.5], "bonds_at_the_saddle": "C–H 1.31 Å", "log10_prefactor": 13.6}, {"step": "HCOOH* → HCOO* + H*", "rev-vdW-DF2": [-1.06, 0.5, 9.0, 9.6, 10.1], "r²SCAN+rVV10": [-1.19, 0.52, 8.8, 9.5, 9.9], "optB88-vdW": [-1.1, 0.6, 7.9, 8.8, 9.4], "RPBE": [-1.08, 0.61, 7.8, 8.7, 9.3], "bonds_at_the_saddle": "O–H 1.30 Å", "log10_prefactor": 14.0}, {"step": "HCOOH* → HCOOH(g)", "rev-vdW-DF2": [1.72, 1.72, -1.0, 2.1, 4.3], "r²SCAN+rVV10": [1.97, 1.97, -3.7, -0.1, 2.4], "optB88-vdW": [1.77, 1.77, -1.5, 1.7, 3.9], "RPBE": [0.9, 0.9, 7.7, 9.3, 10.4], "log10_prefactor": 17.3}], "N(CH3)2*": [{"step": "N(CH3)2* + HCOOH* → HN(CH3)2* + HCOO*", "rev-vdW-DF2": [-0.45, 0.35, 9.0, 9.6, 10.0], "r²SCAN+rVV10": [-0.42, 0.48, 7.6, 8.4, 9.0], "optB88-vdW": [-0.5, 0.32, 9.3, 9.9, 10.2], "RPBE": [-0.82, 0.19, 10.8, 11.1, 11.2], "bonds_at_the_saddle": "O–H 1.08 Å, N–H 1.60 Å", "log10_prefactor": 12.7}, {"step": "N(CH3)2* → CH3NCH2* + H*", "values": "as above"}]}, "the_precursor_alone": {"about": "One dose and purge of the precursor on the clean face at 400 °C, in rev-vdW-DF2's simulation.", "gases_given_off_less_taken_up_per_nm2": {"H2(g)": 17, "N2(g)": 2.8, "Mo(N(CH3)2)4(g)": -1.5, "CH3NCH2(g)": 0.35}, "left_on_each_nm2": {"C2*": 5.7, "Mo*": 0.97, "N*": 0.13, "C*": 0.051}, "one_of_its_routes": "Mo(N(CH3)2)4(g) → Mo(s) + 12 H2(g) + 2 N2(g) + 4 C2*", "steps": [{"step": "Mo(N(CH3)2)4(g) → Mo(N(CH3)2)4*", "values": "as above"}, {"step": "Mo(N(CH3)2)4* → Mo(N(CH3)2)3* + N(CH3)2*", "values": "as above"}, {"step": "Mo(N(CH3)2)3* → Mo(N(CH3)2)2* + N(CH3)2*", "values": "as above"}, {"step": "Mo(N(CH3)2)2* → Mo(CH3NCH2)(N(CH3)2)* + H*", "values": "as above"}, {"step": "Mo(CH3NCH2)(N(CH3)2)* → Mo(N(CH3)2)* + CH3NCH2*", "values": "as above"}, {"step": "Mo(N(CH3)2)* → Mo(CH3NCH2)* + H*", "values": "as above"}, {"step": "Mo(CH3NCH2)* → Mo* + CH3NCH2*", "values": "as above"}, {"step": "N(CH3)2* → CH3NCH2* + H*", "times": "2", "values": "as above"}, {"step": "CH3NCH2* → CH3NCH* + H*", "times": "4", "rev-vdW-DF2": [-0.12, 0.51, 9.1, 9.9, 10.4], "r²SCAN+rVV10": [-0.21, 0.52, 9.0, 9.8, 10.3], "optB88-vdW": [-0.04, 0.55, 8.7, 9.5, 10.1], "RPBE": [0.03, 0.49, 9.3, 10.1, 10.5], "bonds_at_the_saddle": "C–H 1.62 Å", "log10_prefactor": 14.3}, {"step": "CH3NCH* → CH3NC* + H*", "times": "4", "rev-vdW-DF2": [-0.39, 0.32, 10.4, 10.8, 11.1], "r²SCAN+rVV10": [-0.42, 0.34, 10.2, 10.7, 11.0], "optB88-vdW": [-0.38, 0.37, 9.9, 10.4, 10.8], "RPBE": [-0.42, 0.34, 10.2, 10.7, 11.0], "bonds_at_the_saddle": "C–H 1.44 Å", "log10_prefactor": 13.7}, {"step": "CH3NC* → CH2NC* + H*", "times": "4", "rev-vdW-DF2": [-0.07, 0.69, 6.4, 7.5, 8.2], "r²SCAN+rVV10": [-0.15, 0.68, 6.6, 7.6, 8.3], "optB88-vdW": [-0.03, 0.78, 5.5, 6.7, 7.6], "RPBE": [0.06, 0.85, 4.8, 6.1, 7.1], "bonds_at_the_saddle": "C–H 1.49 Å", "log10_prefactor": 13.6}, {"step": "CH2NC* → CHNC* + H*", "times": "4", "rev-vdW-DF2": [-0.32, 0.39, 10.1, 10.6, 10.9], "r²SCAN+rVV10": [-0.38, 0.38, 10.1, 10.6, 11.0], "optB88-vdW": [-0.3, 0.44, 9.6, 10.1, 10.6], "RPBE": [-0.4, 0.35, 10.5, 10.9, 11.2], "bonds_at_the_saddle": "C–H 1.51 Å", "log10_prefactor": 14.0}, {"step": "CHNC* → CN* + CH*", "times": "4", "rev-vdW-DF2": [-0.98, 0.66, 6.6, 7.7, 8.6], "r²SCAN+rVV10": [-1.08, 0.63, 6.9, 8.0, 8.8], "optB88-vdW": [-0.92, 0.7, 6.1, 7.3, 8.2], "RPBE": [-0.73, 0.83, 4.8, 6.2, 7.3], "bonds_at_the_saddle": "N–C 1.79 Å", "log10_prefactor": 13.5}, {"step": "CN* → C* + N*", "times": "4", "rev-vdW-DF2": [-0.18, 0.78, 5.0, 6.4, 7.4], "r²SCAN+rVV10": [-0.16, 0.86, 4.1, 5.7, 6.8], "optB88-vdW": [-0.2, 0.79, 5.0, 6.4, 7.4], "RPBE": [-0.17, 0.79, 4.9, 6.3, 7.3], "bonds_at_the_saddle": "C–N 1.98 Å", "log10_prefactor": 13.3}, {"step": "CH* → C* + H*", "times": "4", "rev-vdW-DF2": [0.03, 0.78, 6.3, 7.5, 8.4], "r²SCAN+rVV10": [-0.04, 0.78, 6.2, 7.5, 8.4], "optB88-vdW": [0.02, 0.84, 5.6, 7.0, 7.9], "RPBE": [0.0, 0.78, 6.3, 7.5, 8.4], "bonds_at_the_saddle": "C–H 1.49 Å", "log10_prefactor": 14.4}, {"step": "2 C* → C2*", "times": "4", "rev-vdW-DF2": [-0.78, 1.27, -0.8, 1.6, 3.3], "r²SCAN+rVV10": [-0.82, 1.28, -0.8, 1.6, 3.2], "optB88-vdW": [-0.76, 1.18, 0.2, 2.4, 4.0], "RPBE": [-0.76, 1.16, 0.5, 2.6, 4.2], "bonds_at_the_saddle": "C–C 3.21 Å", "log10_prefactor": 12.8}, {"step": "2 H* → H2*", "times": "12", "values": "as above"}, {"step": "H2* → H2(g)", "times": "12", "values": "as above"}, {"step": "2 N* → N2*", "times": "2", "rev-vdW-DF2": [1.75, 1.91, -6.9, -3.4, -0.9], "r²SCAN+rVV10": [1.78, 1.98, -7.8, -4.1, -1.5], "optB88-vdW": [1.78, 1.94, -7.2, -3.7, -1.1], "RPBE": [1.71, 1.89, -6.8, -3.3, -0.8], "bonds_at_the_saddle": "N–N 1.68 Å", "log10_prefactor": 13.3}, {"step": "N2* → N2(g)", "times": "2", "rev-vdW-DF2": [1.41, 1.41, 1.6, 4.1, 5.9], "r²SCAN+rVV10": [1.54, 1.54, 0.1, 2.9, 4.9], "optB88-vdW": [1.26, 1.26, 3.2, 5.4, 7.0], "RPBE": [0.43, 0.43, 12.0, 12.7, 13.1], "log10_prefactor": 16.5}, {"step": "Mo* → Mo(s)", "values": "as above"}]}, "by_thermodynamics": {"about": "Each reactant's most favourable overall reaction by itself or with the film, whatever its rate, among the calculated solids and this network's gases, by rev-vdW-DF2's free energy at 300 °C.", "Mo(N(CH3)2)4": {"reaction": "23 Mo(s) + Mo(N(CH3)2)4(g) → 8 Mo2C(s) + 4 Mo2N(s) + 12 H2(g)", "electronic energy, and free energy at 200, 300 and 400 °C with each gas at 1 bar, in eV": {"rev-vdW-DF2": [-6.61, -15.47, -16.73, -18.03], "r²SCAN+rVV10": [-4.98, -13.84, -15.09, -16.4], "optB88-vdW": [-6.14, -14.99, -16.25, -17.55], "RPBE": [-2.38, -11.24, -12.49, -13.79]}, "agreement": "The functionals agree on the sign at 300 °C, where they differ by up to 4.24 eV, or 28% of its mean size."}, "HCOOH": {"reaction": "3 Mo(s) + HCOOH(g) → Mo2C(s) + MoO2(s) + H2(g)", "electronic energy, and free energy at 200, 300 and 400 °C with each gas at 1 bar, in eV": {"rev-vdW-DF2": [-2.92, -2.76, -2.68, -2.61], "r²SCAN+rVV10": [-3.05, -2.89, -2.81, -2.74], "optB88-vdW": [-3.18, -3.03, -2.95, -2.87], "RPBE": [-1.71, -1.56, -1.48, -1.4]}, "agreement": "The functionals agree on the sign at 300 °C, where they differ by up to 1.47 eV, or 59% of its mean size."}}, "decomposition_in_the_gas": {"method": "Single points in Gaussian bases in our DFT code, on PBE0-D3(BJ) structures, for the single steps that a search with the learned potential OrbMol-v2 found likeliest. Saddles have transition-state theory's rates, and bonds that break without one a ceiling, from rejoining at every collision. The rates are for 10 Pa of the vapour in 100 Pa of N2, and are forward ones alone, so less is lost where the products rejoin. Surfaces, chains and routes of several steps aren't counted, and can be far faster. Against 5 measured rates of silanes' and aluminium alkyls' eliminations at high pressure, the rates were off by a mean factor of 18.1 in ωB97M-V, 19.8 in PBE0-D3(BJ) and 86.0 in r²SCAN-D4. As free-energy barriers, in ωB97M-V, 8 differences between them of over 0.2 eV (0.68 on average) were 29% off, and 100% had the right sign. So ωB97M-V missed our pass mark (tenfold, with differences under 50% off and 85% right in sign). No transition metal's rate was checked, nor the slowing at low pressure. These rates aren't in the simulation.", "Mo(N(CH3)2)4": {"fastest_at_400_°C": "Mo(N(CH3)2)4 → Mo(N(CH3)2)3(CH3N) + CH3", "log10 of a ceiling on the calculated channels' forward rate per second at 200, 300 and 400 °C": {"ωB97M-V": [-1.0, 2.5, 5.1], "PBE0-D3(BJ)": [0.7, 4.1, 6.2], "r²SCAN-D4": [4.8, 6.6, 6.8], "ωB97M(2)": [0.7, 4.1, 6.2]}}, "HCOOH": {"fastest_at_400_°C": "HCOOH → H2O + CO", "log10 of the calculated channels' forward rate per second at 200, 300 and 400 °C": {"ωB97M-V": [-18.4, -13.1, -9.4], "PBE0-D3(BJ)": [-18.0, -12.8, -9.1], "r²SCAN-D4": [-16.7, -11.7, -8.2], "ωB97M(2)": [-18.3, -13.0, -9.3], "CCSD(T)": [-18.4, -13.1, -9.3]}}}}, "simulated_growth": {"about": "Simulated every 25 °C. Growth is the metal's atoms a nm² in the last cycle, and counts from 0.15. It's unlimited, as in chemical vapour deposition, if it's over 30 or if a dose of the precursor by itself still deposits over a quarter as much after 200 to 1,900 s of it, on the shared steps, which lack any traps or routes that this cycle's add. That deposit may then still be changing, by tenfold or more. What one reactant deposits otherwise is named at about that share, and etching is a net loss of the metal. Such rates assume an endless supply of gas. Self-limited growth needn't be saturated, since the cycle may clear the residues that stop a reactant by itself. A window is where growth is self-limited, the metal's share of the deposit is within 9 at.% of the film's, the precursor doesn't go on depositing with its residues, and no foreign solid is named. One is named only if it's favoured at the end of every dose (in unlimited growth, of the precursor's), among the elements and the incomplete set of compounds, nearly all binary, that were calculated. The face also has to hold over one atom a nm² of each of its foreign elements, even if only in whole ligands, so a solid may be favoured within a window too. Of several, the one that gains most for each of its atoms is named, though another may be more stable. Where the cycles swing, and no solid passes that test in all of them, one that passes it in over half of them is named. All four functionals put every checked deposition from a halide, a carbonyl or RuO4 too far uphill, by about half of its enthalpy's mean size, so a lack of growth, or etching, may be false even where they agree.", "doubt": "The precursor's carbon has no sink in the model's main runs, so any that stays shuts the face, and limits the growth by assumption. A lack of deposition by the precursor alone, or a window's upper end, is therefore no sign that it's stable. In the other limit, if its carbon can also become graphite with no barrier, which may be too easy, the precursor alone first goes on depositing at 225 °C in rev-vdW-DF2. Only bare C atoms and chains become graphite, so any other fragments can jam the face, and delay that by over 100 K. At 175 °C in rev-vdW-DF2 the cycles don't settle, but swing, and their mean is given. Such swings need the model's uniform layer, and may not be real. Near or below the simulated amounts of N* and O*, DFT's layers rebuild the face or react, so their saturation is unsure, and a real face may go on reacting.", "rev-vdW-DF2": {"outcomes": {"50 to 125 °C": "no growth of Mo, with solid C favoured", "150 to 175 °C": "no growth of Mo, with solid MoO2 favoured", "200 °C": "no growth of Mo, with solid MoC favoured", "225 to 300 °C": "self-limited growth, with solid MoC favoured", "325 °C": "no growth of Mo, with solid MoC favoured", "350 to 450 °C": "self-limited growth, with solid MoC favoured", "475 to 525 °C": "self-limited growth, with solid Mo2C favoured", "550 to 650 °C": "self-limited growth"}, "°C": [100, 150, 200, 250, 300, 350, 400], "Mo in a cycle": [0, 0.016, 0.095, 0.39, 0.24, 0.17, 0.28], "Mo from the precursor alone, with no sink for its carbon": [0, 0, 0.0052, 0.016, 0.0051, 0, 0], "Mo from the precursor alone, if its residues can form solids, and its carbon graphite, with no barrier": [0.013, 0.007, 0.056, 0.54, 3.3, 11, 14], "where_the_layer_swings_from_cycle_to_cycle_so_that_the_last_ones'_mean_is_given": "175 °C", "C left in broken ligands by its first dose": [9.5, 8.7, 7.9, 7.2, 7.8, 10, 11], "at_200_°C_where_the_cycles_give_no_growth": {"left_on_each_nm2": {"O*": 12, "C2*": 5.0, "CO2*": 0.48, "Mo*": 0.22}, "most_limiting_step": "HCOOH* → HCO* + OH*, in the dose and purge of HCOOH. Its barrier on the bare face is 0.11 eV. Made ten times faster both ways, it raises the growth a few cycles later from 0.095 to 0.3, the most of 36 tried that pile up no residue. Over the last 20 of 200 more cycles the mean growth is 0.3 with that haste, and 0.095 without."}}, "r²SCAN+rVV10": {"outcomes": {"50 °C": "no growth of Mo, with solid MoO2 favoured", "75 to 200 °C": "no growth of Mo, with solid C favoured", "225 °C": "no growth of Mo, with solid MoO2 favoured", "250 to 325 °C": "self-limited growth, with solid MoC favoured", "350 to 400 °C": "no growth of Mo, with solid MoC favoured", "425 to 475 °C": "self-limited growth, with solid MoC favoured", "500 to 525 °C": "self-limited growth, with solid Mo2C favoured", "550 to 650 °C": "self-limited growth"}, "°C": [100, 150, 200, 250, 300, 350, 400], "Mo in a cycle": [0, 0, 0.025, 0.19, 0.24, 0.076, 0.12], "Mo from the precursor alone, with no sink for its carbon": [0, 0, 0, 0, 0.0067, 0, 0], "Mo from the precursor alone, if its residues can form solids, and its carbon graphite, with no barrier": [0.023, 0.0077, 0.015, 0.21, 1.6, 6.7, 12], "earlier_cycles_that_did_grow_where_the_last_doesn't,_if_ten_or_more": {"50 °C": 11}, "C left in broken ligands by its first dose": [8.6, 8.6, 8.4, 7.8, 8.0, 9.1, 11], "at_225_°C_where_the_cycles_give_no_growth": {"left_on_each_nm2": {"O*": 12, "C2*": 4.8, "CCO*": 0.54, "CO2*": 0.33}, "most_limiting_step": "C* + O* → CO*, in the dose and purge of Mo(N(CH3)2)4. Its barrier on the bare face is 1.65 eV. Made ten times faster both ways, it raises the growth a few cycles later from 0.07 to 0.33, the most of 37 tried that pile up no residue. Over the last 20 of 200 more cycles the mean growth is 0.33 with that haste, and 0.07 without."}}, "optB88-vdW": {"outcomes": {"50 °C": "no growth of Mo, with solid MoO2 favoured", "75 to 100 °C": "no growth of Mo, with solid C favoured", "125 to 175 °C": "no growth of Mo, with solid MoO2 favoured", "200 to 225 °C": "self-limited growth, with solid MoO2 favoured", "250 to 425 °C": "self-limited growth, with solid MoC favoured", "450 to 575 °C": "self-limited growth, with solid Mo2C favoured", "600 to 650 °C": "self-limited growth"}, "°C": [100, 150, 200, 250, 300, 350, 400], "Mo in a cycle": [0, 0.045, 0.5, 0.71, 0.51, 0.6, 0.62], "Mo from the precursor alone, with no sink for its carbon": [0, 0, 0, 0.028, 0.012, 0, 0], "Mo from the precursor alone, if its residues can form solids, and its carbon graphite, with no barrier": [0.049, 0.044, 0.053, 0.33, 1.7, 9.3, 42], "still_changing_in_the_last_cycle": "150 °C", "earlier_cycles_that_did_grow_where_the_last_doesn't,_if_ten_or_more": {"50 °C": 19}, "C left in broken ligands by its first dose": [9.7, 9.0, 8.7, 7.3, 7.7, 9.5, 11], "at_175_°C_where_the_cycles_give_no_growth": {"left_on_each_nm2": {"O*": 24, "N*": 11, "Mo*": 0.24}, "most_limiting_step": "2 N* → N2*, in the dose and purge of HCOOH. Its barrier on the bare face is 1.94 eV. Made ten times faster both ways, it raises the growth a few cycles later from 0.034 to 0.094, the most of 30 tried that pile up no residue. Over the last 20 of 200 more cycles the mean growth is 0.096 with that haste, and 0.034 without."}}, "RPBE": {"outcomes": {"50 °C": "no growth of Mo, with solid MoO2 favoured", "75 °C": "no growth of Mo, with solid Mo2C favoured", "100 °C": "no growth of Mo, with solid MoO2 favoured", "125 to 375 °C": "no growth of Mo, with solid Mo2C favoured", "400 to 450 °C": "no growth of Mo", "475 to 650 °C": "no growth of Mo, with solid Mo4O11 favoured"}, "°C": [100, 150, 200, 250, 300, 350, 400], "Mo in a cycle": [0, 0, 0, 0, 0, 0.031, 0.092], "Mo from the precursor alone, with no sink for its carbon": [0, 0, 0, 0, 0, 0, 0], "Mo from the precursor alone, if its residues can form solids, and its carbon graphite, with no barrier": [0, 0, 0, 0, 0, 0, 0], "where_the_layer_swings_from_cycle_to_cycle_so_that_the_last_ones'_mean_is_given": "125 °C", "C left in broken ligands by its first dose": [3.7, 2.8, 2.1, 1.5, 1.1, 0.78, 0.59], "at_400_°C_where_the_cycles_give_no_growth": {"left_on_each_nm2": {"O*": 10, "Mo*": 1.9}, "most_limiting_step": "Mo(N(CH3)2)4* → Mo(N(CH3)2)3* + N(CH3)2*, in the dose and purge of Mo(N(CH3)2)4. Its barrier on the bare face is 0.00 eV. Made ten times faster both ways, it raises the growth a few cycles later from 0.092 to 0.19, the most of 53 tried that pile up no residue. Over the last 20 of 200 more cycles the mean growth is 0.19 with that haste, and 0.092 without."}}, "rev-vdW-DF2, if every adsorbate crowds every other": {"50 °C": "no growth of Mo, with solid MoO2 favoured", "75 to 150 °C": "no growth of Mo, with solid C favoured", "175 °C": "no growth of Mo, with solid C favoured; the precursor by itself deposits more if its residues can form MoC", "200 to 650 °C": "no growth of Mo, with solid MoO2 favoured; the precursor by itself deposits more if its residues can form MoC"}}, "one_simulated_cycle": {"about": "Cycle 14 of rev-vdW-DF2's simulation at 300 °C, on each nm². Only the largest amounts are given.", "doses": [{"dose": "Mo(N(CH3)2)4", "gases_given_off_less_taken_up": {"H2(g)": 2.6, "CO2(g)": 0.55, "CO(g)": 0.29, "Mo(N(CH3)2)4(g)": -0.24, "N2(g)": 0.15, "CH3NCH2(g)": 0.12}, "left_after_its_purge": {"O*": 11, "C2*": 5.1, "N*": 1.0, "Mo*": 0.52}}, {"dose": "HCOOH", "gases_given_off_less_taken_up": {"HCOOH(g)": -5100000, "H2(g)": 5100000, "CO2(g)": 5100000, "CO(g)": 8800, "H2O(g)": 8800, "NH3(g)": 0.21, "N2(g)": 0.17}, "left_after_its_purge": {"O*": 12, "C2*": 4.4, "Mo*": 0.52, "N*": 0.5, "CO2*": 0.43, "C*": 0.2}}]}, "simulated_window_up_to_400_°C": {"rev-vdW-DF2": "none", "r²SCAN+rVV10": "none", "optB88-vdW": "none", "RPBE": "none", "agreement": "No functional has one.", "rev-vdW-DF2, if every adsorbate crowds every other": "none", "rev-vdW-DF2, if the steps whose tops weren't found have no barrier": "none", "self-limited growth, without the window's other conditions": {"rev-vdW-DF2": "225 to 300 and 350 to 400 °C", "r²SCAN+rVV10": "250 to 325 °C", "optB88-vdW": "200 to 400 °C", "RPBE": "none"}}}